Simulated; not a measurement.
{"formula": "Ti8Mo2Rh", "space_group": "C2/m", "property": "relaxed structure and formation energy", "method": {"name": "r²SCAN", "program": "dft", "known_error": "On alloys and other crystals with few anions or none in our tests, it missed measured formation enthalpies by 0.05 eV per atom and volumes by 1.5% on average. Its competing phases and elements may have used any of our builds. Put on one zero, their energies agreed within 0.13 meV per atom in nine of ten, but about one magnetic run in fifty ended in another state."}, "notes": ["A learned potential took the relaxation's first steps, and DFT finished it. No distortion of lower symmetry was looked for, except any that an order of spins or orbitals brings, so the crystal may be unstable against one.", "The hull is built from a list of measured and predicted phases of these elements, in the same method. Most of those were relaxed by a learned potential and then loosely by DFT, which in a few left the potential's cell as it was.", "In our tests the cohesive energies of 22 transition metals missed by 0.4 eV per atom on average, and a compound carries its elements' errors in proportion.", "The states at the Fermi level are averaged over about 0.1 eV.", "A label such as Ti1 counts that element's sites, in the structure's order.", "The formation energy is relative to ω-Ti (lower in r²SCAN than its usual form), bcc Mo and fcc Rh.", "Our list of phases has no other structure of this formula, so none was compared."], "values": {"formation_energy_eV_per_atom": -0.199, "energy_above_hull_meV_per_atom": 31, "cohesive_energy_eV_per_atom": 5.12, "band_gap_eV": 0.0, "states_at_fermi_level_per_eV_per_atom": 0.98, "unenhanced_sommerfeld_coefficient_mJ_per_K2_per_mol_of_atoms": 2.31, "density_g_per_cm3": 6.33, "volume_Å3_per_atom": 16.16, "magnetic_order": "none", "dimensions_of_bonding": 3, "is_polar": false, "nearest_neighbours_Å": {"Ti–Mo": 2.5, "Ti–Rh": 2.56, "Ti–Ti": 2.66}, "neighbours": {"Ti1": "2 Rh at 2.56 and 3.28 Å, 9 Ti at 2.66 to 3.13 Å and 3 Mo (1 at 2.79 and 2 at 3.31 Å)", "Ti2": "4 Mo (1 at 2.55, 2 at 2.83 and 1 at 3.35 Å), 1 Rh at 2.71 Å and 9 Ti at 2.81 to 3.18 Å", "Ti3": "4 Mo (1 at 2.50, 2 at 3.03 and 1 at 3.35 Å), 8 Ti at 2.66 to 3.03 Å and 2 Rh at 3.32 Å", "Ti4": "11 Ti at 2.77 to 3.17 Å, 2 Rh at 2.78 Å and 1 Mo at 2.78 Å", "Mo": "12 Ti at 2.50 to 3.35 Å and 2 Mo at 2.84 Å", "Rh": "14 Ti (8 at 2.56 to 2.78 and 6 at 3.28 to 3.32 Å)"}, "lowest_mixture_of_other_formulas": [{"formula": "Ti2Mo", "space_group": "C2/m", "share_of_atoms": 0.545, "formation_energy_eV_per_atom": -0.087, "structure_is_by_analogy": true}, {"formula": "Ti2Rh", "space_group": "I4/mmm", "share_of_atoms": 0.273, "formation_energy_eV_per_atom": -0.667, "structure_is_from": "the Materials Project"}, {"formula": "Ti", "share_of_atoms": 0.182}], "energy_above_that_mixture_meV_per_atom": 31}, "structure": {"cell": {"a": 14.913, "b": 4.569, "c": 5.222, "beta": 91.89}, "sites": [["Ti", "4i", 0.0862, 0, 0.4312], ["Ti", "4i", 0.1793, 0, 0.9288], ["Ti", "4i", 0.3576, 0, 0.7689], ["Ti", "4i", 0.4533, 0, 0.2663], ["Mo", "4i", 0.2703, 0, 0.3511], ["Rh", "2a", 0, 0, 0]], "relaxed_in": "r²SCAN", "before_relaxation": {"source": "a calculated one from the Alexandria database", "space_group": "C2/m", "cell": {"a": 14.943, "b": 4.577, "c": 5.232, "beta": 91.47}, "sites": [["Ti", "4i", 0.0869, 0, 0.4324], ["Ti", "4i", 0.1797, 0, 0.9264], ["Ti", "4i", 0.3585, 0, 0.7731], ["Ti", "4i", 0.4529, 0, 0.2674], ["Mo", "4i", 0.2706, 0, 0.3526], ["Rh", "2a", 0, 0, 0]]}}, "notes_on_the_results": {"notes": ["No lower state came from starting with parallel or opposed spins."]}, "run_times": {"relaxation_and_ground_state": ["The learned potential PET-MAD, first guess at the structure, which DFT may not use (11 atoms): 16 s on 4 vCPUs (AMD EPYC).", "r²SCAN single point, 4 runs (11 atoms): from 14 s (240 k-points, light settings) to 21 s (60 k-points, spin-polarised) on 4 vCPUs (AMD EPYC), summing to 66 s.", "r²SCAN single point, 18 runs: from 8 s (11 atoms, 240 k-points, spin-polarised, light settings) to 60 s (22 atoms, 144 k-points, spin-polarised, light settings) on 16 vCPUs (AMD EPYC), summing to 6.3 min.", "r²SCAN relaxation (11 atoms, 216 k-points, 7 steps): 20 s on 16 vCPUs (AMD EPYC).", "r²SCAN single point with band energies (11 atoms, 240 k-points, bands at 356 k-points): 19 s on 16 vCPUs (AMD EPYC).", "Together these used 2.0 vCPU-hours."]}}